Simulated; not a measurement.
{"formula": "Ti3Co2In", "space_group": "P4/mmm", "property": "plasma frequency and Fermi velocity", "method": {"name": "r²SCAN", "program": "The DFT code and BoltzTraP2 26.3.1", "known_error": "In our tests on 28 metals, its plasma frequencies missed the measured ones by 13% in the median and were mostly too high, most of all in the magnets Fe and FeSn, at 1.7 and 2.6 times the measured."}, "notes": ["BoltzTraP2 interpolated the bands from 288 irreducible k-points. The sums over the Fermi surface are at 300 K, without spin–orbit coupling. The plasma frequency is Drude's, unscreened. All electrons are taken to have one mean free path λ, which isn't calculated. Correlations that make electrons heavier are left out.", "These are the figures of the magnetic order that is given, and can change much with that order.", "The remaining notes are on the crystal's structure and ground state.", "r²SCAN puts the magnetic metals Cr, Fe and Co too low in energy beside many of their compounds, so one that has been made can seem unstable, most of all where that element is among its competing phases.", "r²SCAN can give a metal moments that are too large, or that the real one lacks, and can choose the wrong order."], "caution": "The crystal's structure or ground state is in some doubt; see the notes after the results.", "structure": {"cell": {"a": 2.941, "c": 10.574}, "sites": [["Ti", "1a", 0, 0, 0], ["Ti", "2g", 0, 0, 0.2884], ["Co", "2h", 0.5, 0.5, 0.1393], ["In", "1d", 0.5, 0.5, 0.5]], "relaxed_in": "r²SCAN", "starting_structure": "a guess, made by putting other elements into a known structure and scaling its cell"}, "values": {"plasma_frequency_eV": 2.36, "rms_fermi_velocity_1e5_m_per_s": 2.53, "resistivity_times_mean_free_path_1e-16_ohm_m2": 24.2, "lowest_plasma_frequency_eV": 1.26, "highest_plasma_frequency_eV": 2.75, "resistivity_times_mean_free_path_along_best_axis_1e-16_ohm_m2": 18.6, "resistivity_times_mean_free_path_along_worst_axis_1e-16_ohm_m2": 61.2}, "ground_state": {"method": "r²SCAN", "program": "dft", "energy_above_hull_meV_per_atom": 42, "magnetic_order": "antiferromagnetic", "kind_of_order_is_decided_in_this_method": false}, "notes_on_the_results": {"notes": ["The plasma frequency is 2.75 eV in the ab plane and 1.26 along c, with a root mean square of 2.36. On their own k-mesh, these sums have 0.51 states per eV and atom at the Fermi level.", "The resistivity times λ is 18.6 × 10⁻¹⁶ Ω m² in the ab plane and 61.2 along c, with a harmonic mean of 24.2.", "The remaining notes are on the crystal's structure and ground state.", "The magnetic order is undecided, since the lowest states are too close to rank with confidence."]}, "run_times": {"this_property": ["r²SCAN single point with band energies, 5 runs (12 atoms, 576 k-points, spin-polarised): from 18 s (bands at 63 k-points) to 52 s (bands at 320 k-points) on 16 vCPUs (AMD EPYC), summing to 2.8 min.", "BoltzTraP2, band interpolation and Boltzmann transport, 3 runs (12 atoms, 18 bands): from 6 s (63 irreducible k-points) to 7 s (288 irreducible k-points) on 4 vCPUs (AMD EPYC), summing to 19 s.", "Together these used 46 vCPU-minutes."]}}